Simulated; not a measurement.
{"formula": "Zn2MnPd2O8", "space_group": "C2/m", "property": "phonon spectrum", "method": {"name": "harmonic phonons by finite displacements in r²SCAN", "program": "The DFT code for the forces and phonopy 4.13 for the interpolation, with our own scripts for the force constants and sums", "known_error": "In our tests of r²SCAN on magnetic insulators, mostly with a U, the highest optical frequency at Γ, without any longitudinal shift, was typically 1% from the measured one and at worst 35% (17 crystals), and the entropy, which lacks the spins' part, up to 22% too low (4)."}, "notes": ["The force constants are from frozen waves at 8 distinct wavevectors, on a superlattice that is at least 10 Å across.", "Its magnetic state has less symmetry than its space group, as has any distortion that comes with it, which can split modes, and where it makes two kinds of one named point, the softer is listed.", "The LO–TO splitting is from Born charges and ε∞ found by perturbation theory with PBEsol+U, on the crystal as relaxed in PBEsol+U, with a U of 3.9 eV on Mn, so the longitudinal modes and the highest frequency are less sure than the rest.", "The optical frequencies at Γ are without the shift of the longitudinal modes.", "The sums over the modes are given whether or not the crystal survives to each temperature, and leave out anharmonicity, thermal expansion and the spins' part.", "An instability between the calculated wavevectors could be missed, as could a weak one to a uniform strain.", "The Debye temperature is that of a Debye spectrum with the same mean frequency, and can lie far from the usual one, which rests on the sound waves.", "Wavevectors q are in the reciprocal axes of the conventional cell.", "The remaining notes are on the crystal's structure and ground state.", "r²SCAN can choose the wrong magnetic order, or give one to a crystal that really has none."], "caution": "Some of these results are doubtful; see the notes after them.", "structure": {"cell": {"a": 9.649, "b": 5.927, "c": 5.028, "beta": 100.17}, "sites": [["Zn", "4i", 0.2981, 0, 0.9238], ["Mn", "2a", 0, 0, 0], ["Pd", "4h", 0, 0.2504, 0.5], ["O", "4i", 0.105, 0, 0.3533], ["O", "4i", 0.3886, 0, 0.6099], ["O", "8j", 0.1176, 0.2223, 0.8734]], "relaxed_in": "r²SCAN", "starting_structure": "a calculated one, made by putting other elements into a structure from the Materials Project or the Crystallography Open Database and relaxing it with the learned potential PET-OMat"}, "values": {"has_imaginary_modes": false, "highest_frequency_cm-1": 695, "optical_frequencies_at_gamma_cm-1": [124, 144, 150, 170, 175, 177, 197, 247, 250, 275, 277, 296, 307, 343, 348, 350, 424, 435, 439, 485, 490, 499, 502, 519, 531, 533, 541, 552, 559, 571, 579, 598, 605, 630, 667, 678], "highest_longitudinal_frequency_at_gamma_cm-1": 689, "frequencies_at_zone_boundary_cm-1": {"q = (1, 0, 0)": [20, 49, 118, 119, 146, 150, 156, 177, 181, 197, 217, 244, 274, 282, 305, 311, 346, 353, 359, 426, 435, 449, 477, 486, 493, 496, 514, 519, 537, 539, 547, 562, 566, 589, 610, 619, 636, 684, 695], "q = (1, 0, 1/2)": [88, 107, 112, 136, 138, 141, 142, 166, 179, 203, 224, 241, 256, 269, 289, 300, 307, 344, 385, 424, 433, 439, 474, 476, 509, 511, 521, 525, 547, 549, 556, 560, 570, 605, 615, 617, 629, 679, 692], "q = (1/2, 1/2, 0)": [95, 106, 111, 111, 138, 148, 150, 178, 183, 199, 220, 250, 254, 280, 308, 309, 321, 336, 374, 412, 425, 460, 460, 484, 492, 519, 527, 530, 531, 543, 552, 583, 587, 599, 623, 627, 643, 661, 678], "q = (1/2, 1/2, 1/2)": [98, 104, 120, 130, 145, 153, 159, 173, 191, 203, 224, 231, 239, 284, 291, 292, 311, 323, 386, 421, 432, 449, 474, 490, 496, 516, 520, 530, 533, 552, 561, 572, 586, 605, 611, 617, 651, 662, 674], "q = (0, 0, 1/2)": [105, 107, 112, 116, 119, 152, 158, 168, 194, 199, 203, 231, 267, 282, 289, 301, 316, 357, 377, 408, 442, 446, 464, 489, 503, 519, 523, 528, 530, 550, 569, 570, 587, 587, 612, 613, 625, 677, 687]}, "dispersion_cm-1": {"(ζ, 0, 0)": {"ζ = 0": [0, 0, 0, 124, 150, 170, 175, 176, 181, 197, 247, 265, 275, 277, 296, 307, 343, 350, 351, 432, 435, 439, 486, 490, 499, 502, 519, 531, 533, 541, 559, 561, 579, 586, 598, 605, 630, 678, 679], "ζ = 1/2": [11, 37, 97, 123, 133, 157, 169, 179, 187, 187, 244, 246, 279, 281, 301, 308, 347, 350, 353, 430, 437, 443, 483, 490, 493, 498, 516, 528, 536, 540, 555, 561, 567, 592, 608, 611, 632, 681, 690], "ζ = 1": [20, 49, 118, 119, 146, 150, 156, 177, 181, 197, 217, 244, 274, 282, 305, 311, 346, 353, 359, 426, 435, 449, 477, 486, 493, 496, 514, 519, 537, 539, 547, 562, 566, 589, 610, 619, 636, 684, 695]}, "(0, ζ, 0)": {"ζ = 0": [0, 0, 0, 124, 144, 157, 170, 175, 177, 197, 247, 250, 275, 278, 296, 307, 343, 348, 350, 424, 435, 439, 485, 499, 502, 504, 519, 531, 533, 552, 559, 571, 572, 579, 598, 630, 647, 667, 678], "ζ = 1/2*": [59, 106, 110, 133, 136, 137, 155, 182, 188, 203, 219, 238, 264, 277, 309, 309, 321, 337, 373, 415, 425, 451, 469, 484, 491, 522, 524, 529, 530, 543, 551, 579, 596, 601, 615, 626, 648, 661, 676], "ζ = 1": [20, 49, 118, 119, 146, 150, 156, 177, 181, 197, 217, 244, 274, 282, 305, 311, 346, 353, 359, 426, 435, 449, 477, 486, 493, 496, 514, 519, 537, 539, 547, 562, 566, 589, 610, 619, 636, 684, 695]}, "(0, 0, ζ)": {"ζ = 0": [0, 0, 0, 124, 145, 150, 170, 175, 181, 197, 247, 250, 275, 277, 296, 308, 343, 348, 350, 428, 435, 439, 490, 499, 502, 514, 529, 531, 533, 541, 559, 567, 579, 598, 605, 616, 630, 675, 678], "ζ = 1/4*": [52, 61, 104, 121, 138, 140, 169, 176, 191, 198, 212, 230, 275, 287, 298, 299, 331, 355, 364, 415, 441, 443, 478, 494, 503, 519, 521, 528, 536, 542, 564, 568, 586, 593, 609, 613, 629, 676, 682], "ζ = 1/2": [105, 107, 112, 116, 119, 152, 158, 168, 194, 199, 203, 231, 267, 282, 289, 301, 316, 357, 377, 408, 442, 446, 464, 489, 503, 519, 523, 528, 530, 550, 569, 570, 587, 587, 612, 613, 625, 677, 687]}}, "density_of_states": {"bin_width_cm-1": 40, "percent_of_modes": [0, 2, 5, 9, 8, 4, 5, 8, 4, 2, 5, 4, 10, 11, 8, 7, 5, 2]}, "mean_frequency_cm-1": 384, "mean_frequency_by_element_cm-1": {"Zn": 169, "Mn": 328, "Pd": 268, "O": 474}, "debye_temperature_of_the_mean_frequency_K": 736, "widest_gap_cm-1": 16, "branch_groups": [{"branches": 19, "range_cm-1": [0, 390], "kinetic_energy_percent": {"O": 33, "Zn": 31, "Pd": 26, "Mn": 11}}, {"branches": 20, "range_cm-1": [406, 695], "kinetic_energy_percent": {"O": 89}}], "zero_point_energy_meV_per_atom": 71.4, "vibrational_free_energy_meV_per_atom": {"50 K": 71, "100 K": 70, "200 K": 62, "298 K": 48, "600 K": -31, "1000 K": -191}, "vibrational_entropy_J_per_K_mol_atoms": {"50 K": 1.0, "100 K": 3.9, "200 K": 10.9, "298 K": 17.4, "600 K": 32.1, "1000 K": 44.2}, "isochoric_heat_capacity_J_per_K_mol_atoms": {"50 K": 2.3, "100 K": 6.6, "200 K": 14.0, "298 K": 18.4, "600 K": 22.9, "1000 K": 24.2}, "isochoric_specific_heat_at_298_K_J_per_g_K": 0.455, "mean_on_site_force_constant_N_per_m": {"Zn": 134, "Mn": 418, "Pd": 610, "O": 232}, "rms_displacement_along_one_axis_at_298_K_Å": null, "rms_displacement_along_one_axis_at_0_K_Å": null, "rms_displacement_by_axis_at_298_K_Å": null}, "ground_state": {"method": "r²SCAN", "program": "dft", "energy_above_hull_meV_per_atom": 39, "magnetic_order": "antiferromagnetic"}, "notes_on_the_results": {"notes": ["No mode is imaginary at the wavevectors that were calculated. Between them the interpolation dips to 17i cm⁻¹ in a few modes, which is probably its own error. Calculated directly at q = (1/2, 0, 0), where it gave 16i, the lowest mode is 11 cm⁻¹.", "The zone's boundary is listed only where a wave doubles the cell. The softest mode there has 52% of its kinetic energy on Pd, 28% on O and 14% on Mn, and moves the atoms mostly along b.", "The displacements are unsettled and may be far off, and the sums at 50 to 200 K are less sure than the rest, since they rest on the longest waves, which the interpolation makes too soft.", "The forces are those of its calculated antiferromagnetic order at 0 K.", "The dispersion's lines are in the reciprocal axes of the conventional cell, and run from Γ up to the wave that doubles the primitive cell. A point with * is interpolated, which is least sure for the lowest branches, and can make a real mode imaginary. At ζ = 0 the longitudinal modes have their shift for that direction. The moments make some equivalent directions unlike. Each line is only one of those, and its indices don't say which. Here the interpolation may well make the lowest modes too soft.", "The remaining notes are on the crystal's structure and ground state.", "Without a U, the gap in r²SCAN of a compound with moments on an open d shell can be several times too narrow."]}, "run_times": {"this_property": ["r²SCAN single point, 211 runs (spin-polarised): from 18 s (26 atoms, 96 k-points) to 2.3 min (104 atoms, 20 k-points) on 16 vCPUs, summing to 2.8 h.", "PBEsol+U single point (26 atoms, 32 k-points, spin-polarised): 16 s on 4 vCPUs (AMD EPYC 9R45).", "PBEsol+U single point (26 atoms, 160 k-points, spin-polarised): 31 s on 16 vCPUs (AMD EPYC).", "PBEsol+U relaxation (26 atoms, 72 k-points, spin-polarised, 5 steps): 1.8 min on 4 vCPUs (Intel Xeon Platinum 8124M).", "PBEsol+U single point with band energies (26 atoms, 160 k-points, bands at 132 k-points, spin-polarised): 1.9 min on 4 vCPUs (Intel Xeon 6975P-C).", "PBEsol+U single point with band energies, 2 runs (26 atoms, 160 k-points, spin-polarised): 4 s (bands at 30 k-points) and 4 s (bands at 69 k-points) on one H100 GPU.", "PBEsol+U DFPT permittivity and Born charges with their ground state (26 atoms, 96 k-points, further k-points of its own for the field's response, spin-polarised): 2.4 min on 16 vCPUs (AMD EPYC).", "phonopy, phonon spectrum and thermal properties from given force constants (13 atoms): 7 s on 4 vCPUs (AMD EPYC).", "phonopy, phonon density of states from given force constants (13 atoms): 11 s on 4 vCPUs (Intel Xeon).", "phonopy, phonon dispersion from given force constants (13 atoms): 2 s on 4 vCPUs (Intel Xeon).", "Together these used 46 vCPU-hours and 8 s of an H100."]}}